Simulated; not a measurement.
{"material": "amorphous Si₀.₆B₀.₄O₀.₇₂N₀.₇₂ on GaN", "family": "amorphous insulators on GaN and silicon carbide", "design": {"channel": "GaN", "host": "Si", "guest": "B", "share": 0.4, "nitrogen": 0.5}, "what": "one periodic stack of amorphous Si₀.₆B₀.₄O₀.₇₂N₀.₇₂ and GaN(0001), with two interfaces", "formula": "Ga120B23H18N165O44Si34", "method": "Quenched from the melt with the learned potential PET-MAD, and partly relaxed in r²SCAN with the channel's inner planes held. The barriers use this stack's line-up, HSE06 edges for the channel, and dielectric-dependent PBE0 edges for the vibrating glass. The channel is two mirrored halves, whose backs are capped with hydrogen and face each other across a gap.", "check_against_measurements": {"summary": "Barriers for holes were compared with 18 photoemission values from three groups, mostly of simple oxides on GaN. A change of insulator within one group's values was 0.63 eV off, against 1.03 eV for predicting no change, but among the metal oxides alone it was hardly better than predicting no change. Barriers for electrons failed the same check (1.6 eV off, no better than no change), and oxynitrides, the interface's own dipole and the other properties are unchecked.", "properties": {"barrier for holes": {"bar": "missed, with an error in a change of 0.63 eV, where 0.5 was allowed and predicting no change gives 1.03", "least_change_taken_as_resolved": "0.65 eV"}}, "failed": {"barrier for electrons": "an error in a change of 1.63 eV, against a bar of 0.50 and 1.60 for predicting no change"}}, "known_limit": "Against 12 measured cases on GaN and SiC, ten of this method's conduction edges were within about 0.8 eV, as often high as low. MgO's was about 3 eV too low, and that of an oxide of Al and Ti 1.5 eV too high. So a change in the barrier for electrons between insulators was no better than predicting none.", "caveats": ["By our own rule, a cell is partly crystallised if its cations' strongest Bragg peak is over half a perfect crystal's. Glassy ones have 0.15 to 0.4 of it, and some lie between.", "The hybrid's gaps of these glasses can miss those of real films by about 2 eV either way. Silica's is 9.9 eV against a measured 8.9 (Afanas'ev and Stesmans, 2000), and MgO's barriers on GaN are 2.3 eV for holes and 0.1 for electrons, against a measured 1.2 and 2.8 (Supardan and colleagues, 2019)."], "against_photoemission": "This very pair wasn't compared. In the check's SiO₂ on GaN, the barrier for holes is within 0.1 eV of the median of 2 series of measurements (whose values span 1.2 eV). In the check's Si₃N₄ on GaN, the barrier for holes is 0.53 eV above one group's measured value. Nitrogen moves the valence edge, and this design may miss by another amount.", "quench_ps": 13.8, "partly_crystallised": false, "strongest_bragg_peak_of_the_cations": 0.146, "barriers_ev": {"electrons": null, "holes": null}, "r2scan_gap_at_one_k_point_ev": 0.09, "largest_force_left_ev_angstrom": 0.036, "structure_from_learned_potential": {"lattice_angstrom": [[9.567, 5.524, 0.0], [-9.567, 5.524, 0.0], [0.0, 0.0, 46.957]], "sites_fractional": [["Ga", 0.9977, 0.4921, 0.6011], ["Ga", 0.1645, 0.8231, 0.5956], ["Ga", 0.0058, 0.9889, 0.5953], ["Ga", 0.1681, 0.3291, 0.5913], ["Ga", 0.3272, 0.6612, 0.5947], ["Ga", 0.3391, 0.1684, 0.5976], ["Ga", 0.5054, 0.5034, 0.5957], ["Ga", 0.6607, 0.8404, 0.5947], ["Ga", 0.5077, 0.9921, 0.5961], ["Ga", 0.6646, 0.3341, 0.5991], ["Ga", 0.833, 0.6669, 0.5971], ["Ga", 0.8374, 0.1643, 0.6004], ["N", 0.1574, 0.6544, 0.5825], ["N", 0.3368, 0.9955, 0.5867], ["N", 0.1695, 0.163, 0.5837], ["N", 0.3341, 0.496, 0.5835], ["N", 0.4915, 0.8235, 0.5804], ["N", 0.5042, 0.3331, 0.582], ["N", 0.6693, 0.6757, 0.5836], ["N", 0.8391, 0.0002, 0.5855], ["N", 0.6716, 0.1695, 0.586], ["N", 0.8331, 0.4954, 0.5859], ["N", 0.9998, 0.8225, 0.5809], ["N", 0.9994, 0.3284, 0.5849], ["Ga", 0.1644, 0.6646, 0.5416], ["Ga", 0.3337, 0.9993, 0.5426], ["Ga", 0.1676, 0.1654, 0.5412], ["Ga", 0.335, 0.5008, 0.5411], ["Ga", 0.4989, 0.8321, 0.5401], ["Ga", 0.5014, 0.3334, 0.5415], ["Ga", 0.6677, 0.668, 0.5418], ["Ga", 0.8344, 0.0007, 0.5423], ["Ga", 0.6678, 0.1684, 0.5428], ["Ga", 0.8336, 0.4993, 0.5431], ["Ga", 0.9995, 0.8309, 0.5407], ["Ga", 0.9983, 0.3335, 0.542], ["N", 0.0, 0.5, 0.5286], ["N", 0.1667, 0.8333, 0.5286], ["N", 0.0, 0.0, 0.5286], ["N", 0.1667, 0.3333, 0.5286], ["N", 0.3333, 0.6667, 0.5286], ["N", 0.3333, 0.1667, 0.5286], ["N", 0.5, 0.5, 0.5286], ["N", 0.6667, 0.8333, 0.5286], ["N", 0.5, 0.0, 0.5286], ["N", 0.6667, 0.3333, 0.5286], ["N", 0.8333, 0.6667, 0.5286], ["N", 0.8333, 0.1667, 0.5286], ["Ga", 0.0, 0.5, 0.4869], ["Ga", 0.1667, 0.8333, 0.4869], ["Ga", 0.0, 0.0, 0.4869], ["Ga", 0.1667, 0.3333, 0.4869], ["Ga", 0.3333, 0.6667, 0.4869], ["Ga", 0.3333, 0.1667, 0.4869], ["Ga", 0.5, 0.5, 0.4869], ["Ga", 0.6667, 0.8333, 0.4869], ["Ga", 0.5, 0.0, 0.4869], ["Ga", 0.6667, 0.3333, 0.4869], ["Ga", 0.8333, 0.6667, 0.4869], ["Ga", 0.8333, 0.1667, 0.4869], ["N", 0.1667, 0.6667, 0.4733], ["N", 0.3333, 1.0, 0.4733], ["N", 0.1667, 0.1667, 0.4733], ["N", 0.3333, 0.5, 0.4733], ["N", 0.5, 0.8333, 0.4733], ["N", 0.5, 0.3333, 0.4733], ["N", 0.6667, 0.6667, 0.4733], ["N", 0.8333, 1.0, 0.4733], ["N", 0.6667, 0.1667, 0.4733], ["N", 0.8333, 0.5, 0.4733], ["N", 0.0, 0.8333, 0.4733], ["N", 1.0, 0.3333, 0.4733], ["Ga", 0.1667, 0.6667, 0.4316], ["Ga", 0.3333, 1.0, 0.4316], ["Ga", 0.1667, 0.1667, 0.4316], ["Ga", 0.3333, 0.5, 0.4316], ["Ga", 0.5, 0.8333, 0.4316], ["Ga", 0.5, 0.3333, 0.4316], ["Ga", 0.6667, 0.6667, 0.4316], ["Ga", 0.8333, 1.0, 0.4316], ["Ga", 0.6667, 0.1667, 0.4316], ["Ga", 0.8333, 0.5, 0.4316], ["Ga", 0.0, 0.8333, 0.4316], ["Ga", 1.0, 0.3333, 0.4316], ["N", 0.0, 0.5, 0.418], ["N", 0.1667, 0.8333, 0.418], ["N", 0.0, 0.0, 0.418], ["N", 0.1667, 0.3333, 0.418], ["N", 0.3333, 0.6667, 0.418], ["N", 0.3333, 0.1667, 0.418], ["N", 0.5, 0.5, 0.418], ["N", 0.6667, 0.8333, 0.418], ["N", 0.5, 0.0, 0.418], ["N", 0.6667, 0.3333, 0.418], ["N", 0.8333, 0.6667, 0.418], ["N", 0.8333, 0.1667, 0.418], ["Ga", 0.0, 0.5, 0.3763], ["Ga", 0.1667, 0.8333, 0.3763], ["Ga", 0.0, 0.0, 0.3763], ["Ga", 0.1667, 0.3333, 0.3763], ["Ga", 0.3333, 0.6667, 0.3763], ["Ga", 0.3333, 0.1667, 0.3763], ["Ga", 0.5, 0.5, 0.3763], ["Ga", 0.6667, 0.8333, 0.3763], ["Ga", 0.5, 0.0, 0.3763], ["Ga", 0.6667, 0.3333, 0.3763], ["Ga", 0.8333, 0.6667, 0.3763], ["Ga", 0.8333, 0.1667, 0.3763], ["N", 0.1667, 0.6667, 0.3626], ["N", 0.3333, 1.0, 0.3626], ["N", 0.1667, 0.1667, 0.3626], ["N", 0.3333, 0.5, 0.3626], ["N", 0.5, 0.8333, 0.3626], ["N", 0.5, 0.3333, 0.3626], ["N", 0.6667, 0.6667, 0.3626], ["N", 0.8333, 1.0, 0.3626], ["N", 0.6667, 0.1667, 0.3626], ["N", 0.8333, 0.5, 0.3626], ["N", 0.0, 0.8333, 0.3626], ["N", 1.0, 0.3333, 0.3626], ["H", 0.3333, 1.0, 0.3409], ["H", 0.1667, 0.1667, 0.3409], ["H", 0.3333, 0.5, 0.3409], ["H", 0.5, 0.8333, 0.3409], ["H", 0.6667, 0.6667, 0.3409], ["H", 0.6667, 0.1667, 0.3409], ["H", 0.8333, 0.5, 0.3409], ["H", 0.0, 0.8333, 0.3409], ["H", 1.0, 0.3333, 0.3409], ["Ga", 0.9888, 0.494, 0.9966], ["Ga", 0.1778, 0.8368, 0.002], ["Ga", 0.0022, 0.9968, 0.9974], ["Ga", 0.1668, 0.336, 0.0063], ["Ga", 0.3365, 0.6688, 0.9999], ["Ga", 0.33, 0.1617, 0.9997], ["Ga", 0.5056, 0.5037, 0.999], ["Ga", 0.668, 0.8377, 0.0075], ["Ga", 0.5127, 0.0136, 0.0008], ["Ga", 0.6597, 0.3325, 0.999], ["Ga", 0.839, 0.6725, 0.0001], ["Ga", 0.8445, 0.1716, 0.9976], ["N", 0.1626, 0.6606, 0.0118], ["N", 0.3419, 0.0034, 0.0151], ["N", 0.1621, 0.1664, 0.0135], ["N", 0.3371, 0.5029, 0.013], ["N", 0.5011, 0.839, 0.0149], ["N", 0.4927, 0.3323, 0.014], ["N", 0.67, 0.6712, 0.0143], ["N", 0.8374, 0.0037, 0.0137], ["N", 0.6803, 0.176, 0.0134], ["N", 0.8282, 0.501, 0.0127], ["N", 0.0101, 0.838, 0.0136], ["N", 0.0024, 0.3396, 0.0142], ["Ga", 0.1649, 0.6646, 0.0546], ["Ga", 0.3348, 0.0009, 0.056], ["Ga", 0.1661, 0.1651, 0.0556], ["Ga", 0.3356, 0.5016, 0.0557], ["Ga", 0.4989, 0.8346, 0.0565], ["Ga", 0.4992, 0.3328, 0.0551], ["Ga", 0.6672, 0.6656, 0.0561], ["Ga", 0.836, 0.0029, 0.0557], ["Ga", 0.6691, 0.1685, 0.0549], ["Ga", 0.8325, 0.4996, 0.0545], ["Ga", 0.0013, 0.8344, 0.0552], ["Ga", 0.9986, 0.3344, 0.0558], ["N", 0.0, 0.5, 0.0689], ["N", 0.1667, 0.8333, 0.0689], ["N", 0.0, 0.0, 0.0689], ["N", 0.1667, 0.3333, 0.0689], ["N", 0.3333, 0.6667, 0.0689], ["N", 0.3333, 0.1667, 0.0689], ["N", 0.5, 0.5, 0.0689], ["N", 0.6667, 0.8333, 0.0689], ["N", 0.5, 0.0, 0.0689], ["N", 0.6667, 0.3333, 0.0689], ["N", 0.8333, 0.6667, 0.0689], ["N", 0.8333, 0.1667, 0.0689], ["Ga", 0.0, 0.5, 0.1106], ["Ga", 0.1667, 0.8333, 0.1106], ["Ga", 0.0, 0.0, 0.1106], ["Ga", 0.1667, 0.3333, 0.1106], ["Ga", 0.3333, 0.6667, 0.1106], ["Ga", 0.3333, 0.1667, 0.1106], ["Ga", 0.5, 0.5, 0.1106], ["Ga", 0.6667, 0.8333, 0.1106], ["Ga", 0.5, 0.0, 0.1106], ["Ga", 0.6667, 0.3333, 0.1106], ["Ga", 0.8333, 0.6667, 0.1106], ["Ga", 0.8333, 0.1667, 0.1106], ["N", 0.1667, 0.6667, 0.1243], ["N", 0.3333, 1.0, 0.1243], ["N", 0.1667, 0.1667, 0.1243], ["N", 0.3333, 0.5, 0.1243], ["N", 0.5, 0.8333, 0.1243], ["N", 0.5, 0.3333, 0.1243], ["N", 0.6667, 0.6667, 0.1243], ["N", 0.8333, 1.0, 0.1243], ["N", 0.6667, 0.1667, 0.1243], ["N", 0.8333, 0.5, 0.1243], ["N", 0.0, 0.8333, 0.1243], ["N", 1.0, 0.3333, 0.1243], ["Ga", 0.1667, 0.6667, 0.1659], ["Ga", 0.3333, 1.0, 0.1659], ["Ga", 0.1667, 0.1667, 0.1659], ["Ga", 0.3333, 0.5, 0.1659], ["Ga", 0.5, 0.8333, 0.1659], ["Ga", 0.5, 0.3333, 0.1659], ["Ga", 0.6667, 0.6667, 0.1659], ["Ga", 0.8333, 1.0, 0.1659], ["Ga", 0.6667, 0.1667, 0.1659], ["Ga", 0.8333, 0.5, 0.1659], ["Ga", 0.0, 0.8333, 0.1659], ["Ga", 1.0, 0.3333, 0.1659], ["N", 0.0, 0.5, 0.1796], ["N", 0.1667, 0.8333, 0.1796], ["N", 0.0, 0.0, 0.1796], ["N", 0.1667, 0.3333, 0.1796], ["N", 0.3333, 0.6667, 0.1796], ["N", 0.3333, 0.1667, 0.1796], ["N", 0.5, 0.5, 0.1796], ["N", 0.6667, 0.8333, 0.1796], ["N", 0.5, 0.0, 0.1796], ["N", 0.6667, 0.3333, 0.1796], ["N", 0.8333, 0.6667, 0.1796], ["N", 0.8333, 0.1667, 0.1796], ["Ga", 0.0, 0.5, 0.2212], ["Ga", 0.1667, 0.8333, 0.2212], ["Ga", 0.0, 0.0, 0.2212], ["Ga", 0.1667, 0.3333, 0.2212], ["Ga", 0.3333, 0.6667, 0.2212], ["Ga", 0.3333, 0.1667, 0.2212], ["Ga", 0.5, 0.5, 0.2212], ["Ga", 0.6667, 0.8333, 0.2212], ["Ga", 0.5, 0.0, 0.2212], ["Ga", 0.6667, 0.3333, 0.2212], ["Ga", 0.8333, 0.6667, 0.2212], ["Ga", 0.8333, 0.1667, 0.2212], ["N", 0.1667, 0.6667, 0.2349], ["N", 0.3333, 1.0, 0.2349], ["N", 0.1667, 0.1667, 0.2349], ["N", 0.3333, 0.5, 0.2349], ["N", 0.5, 0.8333, 0.2349], ["N", 0.5, 0.3333, 0.2349], ["N", 0.6667, 0.6667, 0.2349], ["N", 0.8333, 1.0, 0.2349], ["N", 0.6667, 0.1667, 0.2349], ["N", 0.8333, 0.5, 0.2349], ["N", 0.0, 0.8333, 0.2349], ["N", 1.0, 0.3333, 0.2349], ["H", 0.3333, 1.0, 0.2566], ["H", 0.1667, 0.1667, 0.2566], ["H", 0.3333, 0.5, 0.2566], ["H", 0.5, 0.8333, 0.2566], ["H", 0.6667, 0.6667, 0.2566], ["H", 0.6667, 0.1667, 0.2566], ["H", 0.8333, 0.5, 0.2566], ["H", 0.0, 0.8333, 0.2566], ["H", 1.0, 0.3333, 0.2566], ["O", 0.3, 0.8973, 0.8085], ["B", 0.5033, 0.3528, 0.6393], ["Si", 0.9835, 0.4587, 0.881], ["Si", 0.1698, 0.6372, 0.651], ["O", 0.7186, 0.1344, 0.8684], ["N", 0.752, 0.2164, 0.7412], ["O", 0.8553, 0.7077, 0.9621], ["B", 0.9753, 0.8207, 0.7338], ["B", 0.6322, 0.2611, 0.6679], ["N", 0.8892, 0.3018, 0.6983], ["O", 0.5537, 0.3839, 0.7736], ["N", 0.645, 0.4979, 0.9155], ["N", 0.5416, 0.4966, 0.6338], ["N", 0.1968, 0.1061, 0.6884], ["B", 0.1999, 0.4172, 0.812], ["Si", 0.1589, 0.3651, 0.9135], ["B", 0.1301, 0.9673, 0.6956], ["N", 0.2482, 0.0855, 0.9641], ["N", 0.884, 0.8957, 0.8708], ["B", 0.2394, 0.9706, 0.949], ["Si", 0.5469, 0.3806, 0.9417], ["O", 0.2261, 0.0082, 0.7781], ["Si", 0.9691, 0.3331, 0.6644], ["N", 0.5637, 0.0373, 0.7798], ["N", 0.0211, 0.4773, 0.6427], ["N", 0.1273, 0.2033, 0.9258], ["Si", 0.491, 0.5217, 0.6971], ["N", 0.0028, 0.3632, 0.9084], ["Si", 0.6667, 0.478, 0.7976], ["Si", 0.5161, 0.2826, 0.8458], ["N", 0.5889, 0.2769, 0.9613], ["Si", 0.7323, 0.4874, 0.8874], ["Si", 0.4699, 0.0073, 0.8122], ["B", 0.6136, 0.5459, 0.8502], ["O", 0.783, 0.9866, 0.8345], ["Si", 0.7839, 0.8959, 0.8987], ["B", 0.7515, 0.2676, 0.7124], ["N", 0.2164, 0.6482, 0.6851], ["N", 0.8997, 0.8448, 0.8234], ["Si", 0.8998, 0.7634, 0.8558], ["O", 0.924, 0.4461, 0.9595], ["O", 0.8803, 0.7034, 0.7181], ["O", 0.8793, 0.5035, 0.8968], ["N", 0.8077, 0.2328, 0.7944], ["B", 0.7687, 0.698, 0.7044], ["O", 0.0733, 0.298, 0.8119], ["N", 0.6399, 0.3239, 0.8718], ["Si", 0.3435, 0.3882, 0.8575], ["O", 0.388, 0.2302, 0.6342], ["N", 0.8466, 0.6823, 0.638], ["O", 0.7599, 0.6374, 0.7869], ["Si", 0.8409, 0.3528, 0.8204], ["N", 0.5062, 0.9234, 0.8392], ["Si", 0.9428, 0.0212, 0.7542], ["B", 0.9523, 0.1278, 0.6582], ["N", 0.4999, 0.5434, 0.8636], ["B", 0.143, 0.7328, 0.8688], ["O", 0.4014, 0.2825, 0.9238], ["Si", 0.3322, 0.948, 0.8977], ["Si", 0.6627, 0.9799, 0.8558], ["O", 0.3665, 0.3923, 0.6795], ["Si", 0.9568, 0.2293, 0.7877], ["B", 0.7859, 0.9242, 0.6838], ["O", 0.5904, 0.1308, 0.6567], ["N", 0.1175, 0.9191, 0.7256], ["O", 0.6442, 0.8763, 0.8823], ["B", 0.3321, 0.6523, 0.6923], ["O", 0.3621, 0.2508, 0.8578], ["N", 0.531, 0.0224, 0.9594], ["O", 0.0668, 0.9567, 0.629], ["O", 0.2906, 0.3649, 0.764], ["O", 0.9049, 0.9938, 0.667], ["O", 0.1245, 0.756, 0.6357], ["Si", 0.9084, 0.7822, 0.7911], ["N", 0.0768, 0.2553, 0.6646], ["O", 0.8603, 0.0498, 0.9119], ["N", 0.9098, 0.2005, 0.9591], ["O", 0.8994, 0.0624, 0.7836], ["O", 0.7907, 0.4453, 0.8038], ["N", 0.6459, 0.3664, 0.6471], ["B", 0.6959, 0.1613, 0.771], ["N", 0.9336, 0.3953, 0.8481], ["N", 0.7122, 0.22, 0.9243], ["N", 0.4177, 0.77, 0.7785], ["O", 0.497, 0.4755, 0.7292], ["B", 0.6062, 0.1672, 0.9482], ["O", 0.3065, 0.671, 0.6324], ["O", 0.1145, 0.1316, 0.7515], ["O", 0.6565, 0.2847, 0.6965], ["Si", 0.9136, 0.2353, 0.7302], ["N", 0.6699, 0.9497, 0.6814], ["Si", 0.5954, 0.8285, 0.7099], ["O", 0.3028, 0.4146, 0.826], ["N", 0.5728, 0.4393, 0.8277], ["B", 0.5167, 0.8975, 0.7643], ["O", 0.1279, 0.6098, 0.8775], ["Si", 0.4262, 0.3551, 0.7528], ["Si", 0.2156, 0.0618, 0.7469], ["B", 0.3638, 0.6056, 0.9403], ["B", 0.325, 0.6557, 0.789], ["O", 0.2459, 0.8579, 0.9616], ["B", 0.8578, 0.8193, 0.9495], ["Si", 0.888, 0.317, 0.9379], ["O", 0.8925, 0.0762, 0.7267], ["Si", 0.9577, 0.1005, 0.9402], ["Si", 0.6102, 0.6203, 0.9304], ["N", 0.6644, 0.5785, 0.6869], ["N", 0.5399, 0.5126, 0.9602], ["Si", 0.2494, 0.1536, 0.931], ["O", 0.241, 0.4799, 0.9398], ["N", 0.4697, 0.6371, 0.9181], ["O", 0.0572, 0.7772, 0.7934], ["N", 0.7487, 0.817, 0.7044], ["B", 0.1663, 0.3048, 0.747], ["O", 0.2197, 0.5374, 0.7983], ["O", 0.0554, 0.8483, 0.6788], ["Si", 0.4114, 0.5988, 0.8846], ["O", 0.1801, 0.3234, 0.7171], ["Si", 0.6733, 0.0449, 0.6541], ["O", 0.367, 0.1966, 0.7401], ["O", 0.0339, 0.75, 0.8614], ["N", 0.9439, 0.962, 0.9586], ["N", 0.9204, 0.8612, 0.7586], ["N", 0.8502, 0.1685, 0.644], ["O", 0.503, 0.1619, 0.8241], ["Si", 0.209, 0.2588, 0.6879], ["Si", 0.4013, 0.8613, 0.9497], ["N", 0.281, 0.8552, 0.8665], ["O", 0.6102, 0.9502, 0.6252], ["Si", 0.0128, 0.8135, 0.6468], ["N", 0.7552, 0.7831, 0.9261], ["N", 0.4592, 0.6626, 0.6975], ["N", 0.3876, 0.7105, 0.9615], ["N", 0.2316, 0.9917, 0.9183], ["Si", 0.6954, 0.5526, 0.6527], ["B", 0.8576, 0.9232, 0.8416], ["Si", 0.6461, 0.192, 0.8906], ["N", 0.5686, 0.8929, 0.7379], ["B", 0.3897, 0.8244, 0.8572], ["O", 0.4805, 0.0833, 0.8915], ["O", 0.3869, 0.7052, 0.8652], ["N", 0.2612, 0.4275, 0.8837], ["B", 0.1922, 0.8913, 0.7937], ["N", 0.7548, 0.6083, 0.8616], ["N", 0.0374, 0.3102, 0.7562], ["O", 0.3686, 0.8454, 0.9164]]}, "structure_after_r2scan": {"lattice_angstrom": [[9.567, 5.524, 0.0], [-9.567, 5.524, 0.0], [0.0, 0.0, 46.957]], "sites_fractional": [["Ga", 0.9974, 0.4921, 0.6013], ["Ga", 0.1634, 0.8231, 0.5965], ["Ga", 0.0052, 0.9887, 0.5958], ["Ga", 0.1674, 0.3287, 0.5933], ["Ga", 0.3266, 0.6618, 0.5954], ["Ga", 0.3378, 0.1681, 0.5982], ["Ga", 0.5045, 0.504, 0.5961], ["Ga", 0.6599, 0.8398, 0.5957], ["Ga", 0.5074, 0.9911, 0.5968], ["Ga", 0.6638, 0.334, 0.6003], ["Ga", 0.8328, 0.6666, 0.5976], ["Ga", 0.8372, 0.1642, 0.6005], ["N", 0.1572, 0.6554, 0.5827], ["N", 0.3364, 0.9955, 0.5869], ["N", 0.1687, 0.1629, 0.5838], ["N", 0.3326, 0.496, 0.5838], ["N", 0.4911, 0.8231, 0.5805], ["N", 0.5036, 0.3332, 0.5823], ["N", 0.6693, 0.6754, 0.5837], ["N", 0.8385, 0.9995, 0.5854], ["N", 0.6707, 0.1686, 0.5861], ["N", 0.8322, 0.4951, 0.5859], ["N", 0.9994, 0.8222, 0.581], ["N", 0.9993, 0.3284, 0.5849], ["Ga", 0.1644, 0.6647, 0.542], ["Ga", 0.3337, 0.9993, 0.5431], ["Ga", 0.1675, 0.1658, 0.5417], ["Ga", 0.3343, 0.5005, 0.5416], ["Ga", 0.4988, 0.832, 0.5404], ["Ga", 0.5015, 0.3333, 0.5419], ["Ga", 0.6678, 0.6683, 0.5421], ["Ga", 0.8343, 0.0005, 0.5427], ["Ga", 0.6677, 0.1686, 0.5432], ["Ga", 0.8333, 0.4991, 0.5435], ["Ga", 0.9995, 0.8309, 0.541], ["Ga", 0.9988, 0.3334, 0.5424], ["N", 0.0, 0.5, 0.5286], ["N", 0.1667, 0.8333, 0.5286], ["N", 0.0, 0.0, 0.5286], ["N", 0.1667, 0.3333, 0.5286], ["N", 0.3333, 0.6667, 0.5286], ["N", 0.3333, 0.1667, 0.5286], ["N", 0.5, 0.5, 0.5286], ["N", 0.6667, 0.8333, 0.5286], ["N", 0.5, 0.0, 0.5286], ["N", 0.6667, 0.3333, 0.5286], ["N", 0.8333, 0.6667, 0.5286], ["N", 0.8333, 0.1667, 0.5286], ["Ga", 0.0, 0.5, 0.4869], ["Ga", 0.1667, 0.8333, 0.4869], ["Ga", 0.0, 0.0, 0.4869], ["Ga", 0.1667, 0.3333, 0.4869], ["Ga", 0.3333, 0.6667, 0.4869], ["Ga", 0.3333, 0.1667, 0.4869], ["Ga", 0.5, 0.5, 0.4869], ["Ga", 0.6667, 0.8333, 0.4869], ["Ga", 0.5, 0.0, 0.4869], ["Ga", 0.6667, 0.3333, 0.4869], ["Ga", 0.8333, 0.6667, 0.4869], ["Ga", 0.8333, 0.1667, 0.4869], ["N", 0.1667, 0.6667, 0.4733], ["N", 0.3333, 1.0, 0.4733], ["N", 0.1667, 0.1667, 0.4733], ["N", 0.3333, 0.5, 0.4733], ["N", 0.5, 0.8333, 0.4733], ["N", 0.5, 0.3333, 0.4733], ["N", 0.6667, 0.6667, 0.4733], ["N", 0.8333, 1.0, 0.4733], ["N", 0.6667, 0.1667, 0.4733], ["N", 0.8333, 0.5, 0.4733], ["N", 0.0, 0.8333, 0.4733], ["N", 1.0, 0.3333, 0.4733], ["Ga", 0.1667, 0.6667, 0.4316], ["Ga", 0.3333, 1.0, 0.4316], ["Ga", 0.1667, 0.1667, 0.4316], ["Ga", 0.3333, 0.5, 0.4316], ["Ga", 0.5, 0.8333, 0.4316], ["Ga", 0.5, 0.3333, 0.4316], ["Ga", 0.6667, 0.6667, 0.4316], ["Ga", 0.8333, 1.0, 0.4316], ["Ga", 0.6667, 0.1667, 0.4316], ["Ga", 0.8333, 0.5, 0.4316], ["Ga", 0.0, 0.8333, 0.4316], ["Ga", 1.0, 0.3333, 0.4316], ["N", 0.0, 0.5, 0.418], ["N", 0.1667, 0.8333, 0.418], ["N", 0.0, 0.0, 0.418], ["N", 0.1667, 0.3333, 0.418], ["N", 0.3333, 0.6667, 0.418], ["N", 0.3333, 0.1667, 0.418], ["N", 0.5, 0.5, 0.418], ["N", 0.6667, 0.8333, 0.418], ["N", 0.5, 0.0, 0.418], ["N", 0.6667, 0.3333, 0.418], ["N", 0.8333, 0.6667, 0.418], ["N", 0.8333, 0.1667, 0.418], ["Ga", 0.0, 0.5, 0.3763], ["Ga", 0.1667, 0.8333, 0.3763], ["Ga", 0.0, 0.0, 0.3763], ["Ga", 0.1667, 0.3333, 0.3763], ["Ga", 0.3333, 0.6667, 0.3763], ["Ga", 0.3333, 0.1667, 0.3763], ["Ga", 0.5, 0.5, 0.3763], ["Ga", 0.6667, 0.8333, 0.3763], ["Ga", 0.5, 0.0, 0.3763], ["Ga", 0.6667, 0.3333, 0.3763], ["Ga", 0.8333, 0.6667, 0.3763], ["Ga", 0.8333, 0.1667, 0.3763], ["N", 0.1667, 0.6667, 0.3626], ["N", 0.3333, 1.0, 0.3626], ["N", 0.1667, 0.1667, 0.3626], ["N", 0.3333, 0.5, 0.3626], ["N", 0.5, 0.8333, 0.3626], ["N", 0.5, 0.3333, 0.3626], ["N", 0.6667, 0.6667, 0.3626], ["N", 0.8333, 1.0, 0.3626], ["N", 0.6667, 0.1667, 0.3626], ["N", 0.8333, 0.5, 0.3626], ["N", 0.0, 0.8333, 0.3626], ["N", 1.0, 0.3333, 0.3626], ["H", 0.3333, 1.0, 0.3409], ["H", 0.1667, 0.1667, 0.3409], ["H", 0.3333, 0.5, 0.3409], ["H", 0.5, 0.8333, 0.3409], ["H", 0.6667, 0.6667, 0.3409], ["H", 0.6667, 0.1667, 0.3409], ["H", 0.8333, 0.5, 0.3409], ["H", 0.0, 0.8333, 0.3409], ["H", 1.0, 0.3333, 0.3409], ["Ga", 0.9862, 0.4939, 0.9966], ["Ga", 0.176, 0.8373, 0.0018], ["Ga", 0.0023, 0.9976, 0.9969], ["Ga", 0.1649, 0.3366, 0.0053], ["Ga", 0.3342, 0.6689, 0.9998], ["Ga", 0.3295, 0.1623, 0.9992], ["Ga", 0.5039, 0.5039, 0.999], ["Ga", 0.6677, 0.8388, 0.0066], ["Ga", 0.5104, 0.013, 0.0003], ["Ga", 0.6578, 0.3327, 0.9987], ["Ga", 0.8368, 0.6729, 0.9999], ["Ga", 0.8428, 0.1721, 0.9975], ["N", 0.1606, 0.6611, 0.012], ["N", 0.3404, 0.0038, 0.0151], ["N", 0.1615, 0.168, 0.0135], ["N", 0.3353, 0.5034, 0.0132], ["N", 0.5003, 0.8393, 0.0147], ["N", 0.4917, 0.333, 0.0142], ["N", 0.6687, 0.6719, 0.0144], ["N", 0.8369, 0.0049, 0.0138], ["N", 0.6779, 0.1758, 0.0133], ["N", 0.8263, 0.5016, 0.0128], ["N", 0.0087, 0.8383, 0.0136], ["N", 0.0011, 0.3404, 0.0142], ["Ga", 0.1644, 0.6647, 0.0543], ["Ga", 0.3347, 0.0011, 0.0557], ["Ga", 0.166, 0.1655, 0.0552], ["Ga", 0.335, 0.5012, 0.0554], ["Ga", 0.499, 0.8348, 0.056], ["Ga", 0.4988, 0.3327, 0.0549], ["Ga", 0.6671, 0.666, 0.0558], ["Ga", 0.8357, 0.0029, 0.0553], ["Ga", 0.6688, 0.1684, 0.0546], ["Ga", 0.832, 0.4997, 0.0543], ["Ga", 0.0012, 0.8345, 0.0549], ["Ga", 0.9987, 0.3345, 0.0555], ["N", 0.0, 0.5, 0.0689], ["N", 0.1667, 0.8333, 0.0689], ["N", 0.0, 0.0, 0.0689], ["N", 0.1667, 0.3333, 0.0689], ["N", 0.3333, 0.6667, 0.0689], ["N", 0.3333, 0.1667, 0.0689], ["N", 0.5, 0.5, 0.0689], ["N", 0.6667, 0.8333, 0.0689], ["N", 0.5, 0.0, 0.0689], ["N", 0.6667, 0.3333, 0.0689], ["N", 0.8333, 0.6667, 0.0689], ["N", 0.8333, 0.1667, 0.0689], ["Ga", 0.0, 0.5, 0.1106], ["Ga", 0.1667, 0.8333, 0.1106], ["Ga", 0.0, 0.0, 0.1106], ["Ga", 0.1667, 0.3333, 0.1106], ["Ga", 0.3333, 0.6667, 0.1106], ["Ga", 0.3333, 0.1667, 0.1106], ["Ga", 0.5, 0.5, 0.1106], ["Ga", 0.6667, 0.8333, 0.1106], ["Ga", 0.5, 0.0, 0.1106], ["Ga", 0.6667, 0.3333, 0.1106], ["Ga", 0.8333, 0.6667, 0.1106], ["Ga", 0.8333, 0.1667, 0.1106], ["N", 0.1667, 0.6667, 0.1243], ["N", 0.3333, 1.0, 0.1243], ["N", 0.1667, 0.1667, 0.1243], ["N", 0.3333, 0.5, 0.1243], ["N", 0.5, 0.8333, 0.1243], ["N", 0.5, 0.3333, 0.1243], ["N", 0.6667, 0.6667, 0.1243], ["N", 0.8333, 1.0, 0.1243], ["N", 0.6667, 0.1667, 0.1243], ["N", 0.8333, 0.5, 0.1243], ["N", 0.0, 0.8333, 0.1243], ["N", 1.0, 0.3333, 0.1243], ["Ga", 0.1667, 0.6667, 0.1659], ["Ga", 0.3333, 1.0, 0.1659], ["Ga", 0.1667, 0.1667, 0.1659], ["Ga", 0.3333, 0.5, 0.1659], ["Ga", 0.5, 0.8333, 0.1659], ["Ga", 0.5, 0.3333, 0.1659], ["Ga", 0.6667, 0.6667, 0.1659], ["Ga", 0.8333, 1.0, 0.1659], ["Ga", 0.6667, 0.1667, 0.1659], ["Ga", 0.8333, 0.5, 0.1659], ["Ga", 0.0, 0.8333, 0.1659], ["Ga", 1.0, 0.3333, 0.1659], ["N", 0.0, 0.5, 0.1796], ["N", 0.1667, 0.8333, 0.1796], ["N", 0.0, 0.0, 0.1796], ["N", 0.1667, 0.3333, 0.1796], ["N", 0.3333, 0.6667, 0.1796], ["N", 0.3333, 0.1667, 0.1796], ["N", 0.5, 0.5, 0.1796], ["N", 0.6667, 0.8333, 0.1796], ["N", 0.5, 0.0, 0.1796], ["N", 0.6667, 0.3333, 0.1796], ["N", 0.8333, 0.6667, 0.1796], ["N", 0.8333, 0.1667, 0.1796], ["Ga", 0.0, 0.5, 0.2212], ["Ga", 0.1667, 0.8333, 0.2212], ["Ga", 0.0, 0.0, 0.2212], ["Ga", 0.1667, 0.3333, 0.2212], ["Ga", 0.3333, 0.6667, 0.2212], ["Ga", 0.3333, 0.1667, 0.2212], ["Ga", 0.5, 0.5, 0.2212], ["Ga", 0.6667, 0.8333, 0.2212], ["Ga", 0.5, 0.0, 0.2212], ["Ga", 0.6667, 0.3333, 0.2212], ["Ga", 0.8333, 0.6667, 0.2212], ["Ga", 0.8333, 0.1667, 0.2212], ["N", 0.1667, 0.6667, 0.2349], ["N", 0.3333, 1.0, 0.2349], ["N", 0.1667, 0.1667, 0.2349], ["N", 0.3333, 0.5, 0.2349], ["N", 0.5, 0.8333, 0.2349], ["N", 0.5, 0.3333, 0.2349], ["N", 0.6667, 0.6667, 0.2349], ["N", 0.8333, 1.0, 0.2349], ["N", 0.6667, 0.1667, 0.2349], ["N", 0.8333, 0.5, 0.2349], ["N", 0.0, 0.8333, 0.2349], ["N", 1.0, 0.3333, 0.2349], ["H", 0.3333, 1.0, 0.2566], ["H", 0.1667, 0.1667, 0.2566], ["H", 0.3333, 0.5, 0.2566], ["H", 0.5, 0.8333, 0.2566], ["H", 0.6667, 0.6667, 0.2566], ["H", 0.6667, 0.1667, 0.2566], ["H", 0.8333, 0.5, 0.2566], ["H", 0.0, 0.8333, 0.2566], ["H", 1.0, 0.3333, 0.2566], ["O", 0.2941, 0.899, 0.8084], ["B", 0.499, 0.3557, 0.6393], ["Si", 0.9755, 0.4572, 0.8803], ["Si", 0.1673, 0.6361, 0.6515], ["O", 0.7098, 0.1318, 0.8694], ["N", 0.7467, 0.2161, 0.7404], ["O", 0.8501, 0.7084, 0.9623], ["B", 0.9718, 0.8235, 0.7343], ["B", 0.628, 0.2575, 0.6663], ["N", 0.8854, 0.3001, 0.6975], ["O", 0.5486, 0.3879, 0.7737], ["N", 0.639, 0.4965, 0.9156], ["N", 0.5397, 0.5003, 0.6343], ["N", 0.1938, 0.1057, 0.6885], ["B", 0.1933, 0.4189, 0.8113], ["Si", 0.1521, 0.3641, 0.9132], ["B", 0.1281, 0.968, 0.6962], ["N", 0.238, 0.0815, 0.9645], ["N", 0.8782, 0.898, 0.8716], ["B", 0.232, 0.968, 0.9491], ["Si", 0.5407, 0.379, 0.9416], ["O", 0.2193, 0.0125, 0.7789], ["Si", 0.9672, 0.3314, 0.6642], ["N", 0.5578, 0.0387, 0.7794], ["N", 0.0195, 0.4766, 0.6425], ["N", 0.1197, 0.2018, 0.9261], ["Si", 0.4873, 0.5223, 0.6969], ["N", 0.9967, 0.3636, 0.9085], ["Si", 0.662, 0.4827, 0.7975], ["Si", 0.5092, 0.2836, 0.8452], ["N", 0.5783, 0.2725, 0.9619], ["Si", 0.7253, 0.4865, 0.8869], ["Si", 0.464, 0.0079, 0.8118], ["B", 0.6077, 0.5483, 0.8499], ["O", 0.7776, 0.9885, 0.8351], ["Si", 0.7749, 0.8955, 0.8988], ["B", 0.7449, 0.2621, 0.7114], ["N", 0.2084, 0.6441, 0.6857], ["N", 0.8984, 0.8499, 0.8242], ["Si", 0.8943, 0.7663, 0.8565], ["O", 0.9153, 0.4443, 0.9602], ["O", 0.8766, 0.7054, 0.7186], ["O", 0.8699, 0.4982, 0.8969], ["N", 0.8003, 0.2346, 0.7938], ["B", 0.7657, 0.6991, 0.7047], ["O", 0.0654, 0.3016, 0.8115], ["N", 0.6294, 0.3224, 0.872], ["Si", 0.3364, 0.3887, 0.8567], ["O", 0.3819, 0.2343, 0.6344], ["N", 0.8454, 0.6831, 0.6383], ["O", 0.7519, 0.6439, 0.788], ["Si", 0.8355, 0.3569, 0.8193], ["N", 0.4991, 0.9245, 0.8393], ["Si", 0.9385, 0.0239, 0.7542], ["B", 0.9507, 0.1258, 0.6579], ["N", 0.4931, 0.5437, 0.8633], ["B", 0.1351, 0.7322, 0.8693], ["O", 0.3933, 0.2793, 0.9247], ["Si", 0.3237, 0.946, 0.8973], ["Si", 0.6552, 0.9793, 0.8557], ["O", 0.3651, 0.3911, 0.6794], ["Si", 0.9503, 0.2323, 0.7871], ["B", 0.783, 0.9252, 0.6843], ["O", 0.5878, 0.1296, 0.6538], ["N", 0.1142, 0.9217, 0.7261], ["O", 0.6352, 0.8745, 0.8823], ["B", 0.3264, 0.6502, 0.692], ["O", 0.3551, 0.2513, 0.8575], ["N", 0.527, 0.0203, 0.9593], ["O", 0.0667, 0.9563, 0.6292], ["O", 0.2856, 0.3681, 0.7636], ["O", 0.9017, 0.9926, 0.6672], ["O", 0.123, 0.7558, 0.6362], ["Si", 0.9031, 0.7864, 0.7916], ["N", 0.0754, 0.2544, 0.664], ["O", 0.8481, 0.0481, 0.9127], ["N", 0.9056, 0.2026, 0.9593], ["O", 0.8938, 0.0656, 0.7834], ["O", 0.7886, 0.4525, 0.8029], ["N", 0.6427, 0.3664, 0.646], ["B", 0.6895, 0.1622, 0.7705], ["N", 0.923, 0.3935, 0.8478], ["N", 0.7054, 0.2223, 0.9246], ["N", 0.4142, 0.7737, 0.7785], ["O", 0.4935, 0.4785, 0.7291], ["B", 0.5993, 0.1658, 0.948], ["O", 0.3055, 0.6724, 0.633], ["O", 0.1103, 0.1352, 0.7515], ["O", 0.6497, 0.2766, 0.6948], ["Si", 0.9091, 0.236, 0.7297], ["N", 0.669, 0.9547, 0.682], ["Si", 0.5903, 0.8296, 0.7098], ["O", 0.2952, 0.4131, 0.8253], ["N", 0.569, 0.4412, 0.8278], ["B", 0.5105, 0.9001, 0.7639], ["O", 0.1199, 0.608, 0.8773], ["Si", 0.4214, 0.358, 0.7528], ["Si", 0.2114, 0.0649, 0.7476], ["B", 0.3565, 0.6033, 0.9401], ["B", 0.3204, 0.6574, 0.7882], ["O", 0.2421, 0.8573, 0.962], ["B", 0.8499, 0.8187, 0.9494], ["Si", 0.8815, 0.3181, 0.9375], ["O", 0.8886, 0.0771, 0.7263], ["Si", 0.95, 0.1002, 0.94], ["Si", 0.6025, 0.6182, 0.9299], ["N", 0.6618, 0.5785, 0.687], ["N", 0.5354, 0.5117, 0.9604], ["Si", 0.2403, 0.1501, 0.931], ["O", 0.2335, 0.4773, 0.9401], ["N", 0.4616, 0.6347, 0.918], ["O", 0.051, 0.7796, 0.7937], ["N", 0.7423, 0.8162, 0.7045], ["B", 0.1613, 0.3062, 0.7465], ["O", 0.2151, 0.5415, 0.7985], ["O", 0.053, 0.8473, 0.6794], ["Si", 0.4048, 0.5991, 0.8841], ["O", 0.1759, 0.3247, 0.7165], ["Si", 0.6717, 0.0435, 0.6539], ["O", 0.3628, 0.1993, 0.7405], ["O", 0.0254, 0.7526, 0.865], ["N", 0.9343, 0.9614, 0.959], ["N", 0.917, 0.8645, 0.7589], ["N", 0.8481, 0.1667, 0.6436], ["O", 0.4975, 0.1627, 0.8238], ["Si", 0.2068, 0.2577, 0.688], ["Si", 0.3964, 0.8595, 0.9491], ["N", 0.2732, 0.8543, 0.8664], ["O", 0.609, 0.9442, 0.6254], ["Si", 0.0118, 0.814, 0.6475], ["N", 0.7462, 0.7824, 0.9264], ["N", 0.4544, 0.6628, 0.6973], ["N", 0.3823, 0.7091, 0.9614], ["N", 0.2238, 0.9892, 0.9187], ["Si", 0.6933, 0.5539, 0.6531], ["B", 0.8531, 0.9264, 0.8422], ["Si", 0.6375, 0.1921, 0.8906], ["N", 0.5633, 0.8968, 0.7374], ["B", 0.382, 0.824, 0.8568], ["O", 0.4727, 0.0826, 0.8934], ["O", 0.3783, 0.7047, 0.8651], ["N", 0.2554, 0.4262, 0.8837], ["B", 0.1858, 0.8934, 0.7938], ["N", 0.7483, 0.6101, 0.8618], ["N", 0.0325, 0.3122, 0.7556], ["O", 0.3577, 0.8417, 0.9163]]}, "definitions": "The barrier for holes is the channel's valence edge less the insulator's, and that for electrons is the insulator's conduction edge less the channel's. By our own rule, the glass's valence edge passes over one filled level for every 20 anions, which in oxides usually puts it 0.2 to 0.7 eV under the highest, and with nitrogen can put it further. Its conduction edge passes over up to as many empty levels that are spread over fewer than ten atoms.", "notes_on_the_results": {"why_null": "Most of this design's stacks have no gap, so charge can cross their interfaces and pin the line-up. The mean barriers are left null, as are those of each stack with no gap."}, "run_times": ["r²SCAN and HSE06 on the channel's crystal (4 atoms): 11 s on 16 vCPUs (Intel Xeon).", "melt, quench and vibrations of the glass with PET-MAD, 6 runs (134 atoms): 2,565 to 3,136 s each on 4 vCPUs (AMD EPYC).", "r²SCAN relaxation of the glass in the DFT code, 6 runs (134 atoms): 119 to 272 s each on 16 vCPUs (AMD EPYC).", "levels of the glass in the DFT code, once with HSE06 and twice with dielectric-dependent PBE0, 6 runs (134 atoms): 158 to 208 s each on 16 vCPUs (AMD EPYC).", "melt and quench of the insulator on the channel with PET-MAD, 10 runs (314 atoms): 810 to 2,029 s each on 16 vCPUs (AMD EPYC, Intel Xeon).", "r²SCAN relaxation of the stack in the DFT code, 10 runs (404 atoms): 629 to 1,217 s each on 16 vCPUs (Intel Xeon)."]}